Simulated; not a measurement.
{"formula": "La2ZrPd3Ge4", "space_group": "P-4m2", "property": "band gap", "method": {"name": "HSE06, without phonons or spin–orbit coupling", "program": "dft", "known_error": "In our tests HSE06 closed several narrow gaps, of up to 0.3 eV, and an optical one of 0.75 eV. A zero can also be false where the real crystal has a lower symmetry."}, "values": {"band_gap_eV": 0.0}, "structure": {"cell": {"a": 4.325, "c": 10.961}, "sites": [["La", "2g", 0, 0.5, 0.2676], ["Zr", "1a", 0, 0, 0], ["Pd", "1b", 0.5, 0.5, 0], ["Pd", "2g", 0, 0.5, 0.6193], ["Ge", "1c", 0.5, 0.5, 0.5], ["Ge", "1d", 0, 0, 0.5], ["Ge", "2g", 0, 0.5, 0.851]], "relaxed_in": "r²SCAN", "starting_structure": "a calculated one from the Alexandria database"}, "ground_state": {"method": "r²SCAN", "program": "dft", "energy_above_hull_meV_per_atom": 73, "band_gap_eV": 0.0, "magnetic_order": "none"}, "run_times": {"this_property": ["HSE06 single point with band energies (10 atoms, 147 k-points, bands at 10 k-points): 2.2 min on 16 vCPUs (Intel Xeon)."]}}